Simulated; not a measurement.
{"formula": "Na2UMoO6", "space_group": "P2_1/c", "property": "relaxed structure and formation energy", "method": {"name": "r²SCAN+U (U = 1 eV on uranium and 2.7 eV on Mo)", "program": "dft", "known_error": "On oxides and halides of Ce and uranium in our tests, it missed measured formation enthalpies by 0.04 eV per atom on average."}, "notes": ["A learned potential took the relaxation's first steps, and DFT finished it. No distortion of lower symmetry was looked for, except any that an order of spins or orbitals brings, so the crystal may be unstable against one.", "The values with spin–orbit coupling rest on a further run, with no atom moved and the spins started along c. All the others leave it out.", "The hull is built from a list of measured and predicted phases of these elements, in the same method. Most of those were relaxed by a learned potential and then loosely by DFT, which in a few left the potential's cell as it was.", "The energies of the metals with a U, and of O₂, F₂ and Cl₂, each have a shift that is fitted to measured formation enthalpies.", "A label such as O1 counts that element's sites, in the structure's order.", "The formation energy is relative to bcc Na, uranium's fitted energy, Mo's fitted energy and O₂'s fitted energy.", "Our list of phases has no other structure of this formula, so none was compared.", "Uranium has no stable isotope, so this crystal is radioactive.", "The formation energy isn't corrected for spin–orbit coupling.", "The gap in r²SCAN+U may be too narrow, but a U on Mo or W can also open a gap in a crystal that is really a metal.", "r²SCAN+U can choose the wrong magnetic order, or give one to a crystal that really has none."], "caution": "Some of these results are doubtful; see the notes after them.", "values": {"formation_energy_eV_per_atom": -2.54, "energy_above_hull_meV_per_atom": 81, "band_gap_eV": 0.51, "gap_is_direct": false, "least_direct_gap_eV": 0.79, "density_g_per_cm3": 6.24, "volume_Å3_per_atom": 12.67, "magnetic_order": "ferromagnetic", "kind_of_order_is_decided_in_this_method": true, "net_moment_μB_per_formula_unit": 2.0, "band_gap_with_spin_orbit_eV": 0.45, "dimensions_of_bonding": 3, "is_polar": false, "nearest_neighbours_Å": {"Mo–O": 2.0, "U–O": 2.03, "Na–O": 2.38}, "neighbours": {"Na": "8 O at 2.38 to 2.81 Å [2 more O at 3.23 to 3.26 Å]", "U": "6 O (2 at 2.03 and 4 at 2.12 Å) [UO₆ octahedron]", "Mo": "6 O (4 at 2.00 and 2 at 2.09 Å) [MoO₆ octahedron]", "O1": "1 U at 2.03 Å, 1 Mo at 2.09 Å and 3 Na (1 at 2.40, 1 at 2.73 and 1 at 2.81 Å)", "O2": "1 Mo at 2.00 Å, 1 U at 2.12 Å and 3 Na (1 at 2.39, 1 at 2.73 and 1 at 2.81 Å)", "O3": "1 Mo at 2.00 Å, 1 U at 2.12 Å and 2 Na at 2.38 and 2.55 Å"}, "shortest_distances_of_other_pairs_Å": {"Na–U": 3.31, "Na–Mo": 3.31, "Na–Na": 3.93, "U–Mo": 3.99}, "lowest_mixture_of_other_formulas": [{"formula": "NaUO3", "space_group": "Pnma", "share_of_atoms": 0.5, "formation_energy_eV_per_atom": -3.117, "structure_is_from": "the Materials Project"}, {"formula": "Na2MoO4", "space_group": "Fd-3m", "share_of_atoms": 0.35, "formation_energy_eV_per_atom": -2.158, "structure_is_from": "the Materials Project"}, {"formula": "MoO2", "space_group": "P4_2/mnm", "share_of_atoms": 0.15, "formation_energy_eV_per_atom": -2.052, "structure_is_from": "the Materials Project"}], "energy_above_that_mixture_meV_per_atom": 81}, "structure": {"cell": {"a": 5.595, "b": 5.681, "c": 9.727, "beta": 124.94}, "sites": [["Na", "4e", 0.2425, 0.0348, 0.7499], ["U", "2a", 0, 0, 0], ["Mo", "2d", 0.5, 0, 0.5], ["O", "4e", 0.154, 0.2095, 0.4542], ["O", "4e", 0.2577, 0.7132, 0.4538], ["O", "4e", 0.3439, 0.0258, 0.2574]], "relaxed_in": "r²SCAN+U (U = 1 eV on uranium and 2.7 eV on Mo)", "before_relaxation": {"source": "a calculated one from the Alexandria database", "space_group": "P2_1/c", "cell": {"a": 5.682, "b": 5.759, "c": 9.863, "beta": 124.97}, "sites": [["Na", "4e", 0.244, 0.0297, 0.7499], ["U", "2a", 0, 0, 0], ["Mo", "2d", 0.5, 0, 0.5], ["O", "4e", 0.1575, 0.213, 0.4565], ["O", "4e", 0.2559, 0.7134, 0.4567], ["O", "4e", 0.3372, 0.0233, 0.2551]]}}, "notes_on_the_results": {"notes": ["Through its 8 O, Na shares faces with 1 U and 1 Mo, edges with 4 Na, 2 U and 2 Mo, and corners with 6 Na, 1 U and 1 Mo. Through its 6 O, U shares faces with 2 Na, edges with 4 Na, and corners with 2 Na and 6 Mo. Through its 6 O, Mo shares faces with 2 Na, edges with 4 Na, and corners with 2 Na and 6 U.", "The gap depends on the magnetic order: on the k-points of the final runs in r²SCAN+U, an order with opposed spins at +3.1 meV per Mo has a gap about 0.5 eV wider than the given order's.", "Occupations of the f and d shells' natural orbitals, out of 1 for each spin, with U = 2.7 eV on Mo and 1 eV on uranium: U, majority 0.33, 0.29, 0.26, 0.19, 0.17, 0.15, 0.00 and minority 0.30, 0.24, 0.23, 0.13, 0.12, 0.11, 0.00; Mo, majority 0.95, 0.94, 0.38, 0.33, 0.30 and minority 0.34, 0.31, 0.21, 0.16 × 2.", "The electrons with a U may settle in several states, and this is the lowest that a search found in this cell.", "The band gap is indirect, from the zone-boundary point k = (0.5, 0.5, −0.5) to the zone-boundary point k = (0.5, 0, 0). Both edges of the gap belong to the majority spin. The least direct gap within one spin lies at the zone-boundary point k = (0.5, 0.5, −0.5). Here k is in the reciprocal axes of the conventional cell."]}, "run_times": {"relaxation_and_ground_state": ["The learned potential PET-OMat, first guess at the structure, which DFT may not use (20 atoms): 8 s on 4 vCPUs (AMD EPYC).", "r²SCAN+U single point, 5 runs (20 atoms): from 26 s (24 k-points, spin-polarised, light settings) to 88 s (36 k-points, spin-polarised) on 4 vCPUs (Intel Xeon), summing to 4.1 min.", "r²SCAN+U single point, 17 runs: from 14 s (20 atoms, 72 k-points, spin-polarised, light settings) to 5.6 min (80 atoms, 24 k-points, spin-polarised, light settings) on 16 vCPUs, summing to 18 min.", "r²SCAN+U single point (80 atoms, 48 k-points, spin-polarised): 10 min on 32 vCPUs (Intel Xeon).", "r²SCAN+U search for the lowest filling of the orbitals, 2 runs (20 atoms, 12 k-points, spin-polarised, light settings): 21 s to 5.7 min each on 4 vCPUs (Intel Xeon).", "r²SCAN+U relaxation, 3 runs: from 1.9 min (20 atoms, 72 k-points, 10 steps) to 18 min (80 atoms, 24 k-points, spin-polarised, 4 steps) on 16 vCPUs (Intel Xeon), summing to 24 min.", "r²SCAN+U single point with band energies, 4 runs (20 atoms, spin-polarised): from 41 s (60 k-points, bands at 19 k-points) to 1.7 min (192 k-points, bands at 55 k-points) on 16 vCPUs (Intel Xeon), summing to 4.8 min.", "r²SCAN+U+SOC single point with band energies (20 atoms, 60 k-points, bands at 19 k-points): 3.6 min on 16 vCPUs (Intel Xeon).", "Together these used 20 vCPU-hours."]}}